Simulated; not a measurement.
{"formula": "YFe2", "space_group": "Fd-3m", "property": "magnetic ground state among collinear orders", "method": {"name": "r²SCAN", "program": "dft", "known_error": "On metals of V to Ni other than oxides and halides in our tests, it told rightly whether a magnet has a net moment or is an antiferromagnet in 82 of 96, made strong magnets' net moments 14% too large on average, and gave moments to 13 of 22 that have no magnetic order. Its competing phases and elements may have used any of our builds. Put on one zero, their energies agreed within 0.13 meV per atom in nine of ten, but about one magnetic run in fifty ended in another state."}, "notes": ["The moments are spins alone, and a site's is that within a sphere whose radius is about 0.4 of its atom's shortest bond.", "Moments that are too large can reverse the polarisation's sign, as they do in iron.", "r²SCAN puts the magnetic metals Cr, Fe and Co too low in energy beside many of their compounds, so one that has been made can seem unstable, most of all where that element is among its competing phases.", "In our tests r²SCAN made most magnetic metals' net moments too large, a few by over half. A weak moment can be several times too large, and even a large one may not be real."], "caution": "Some of these results are doubtful; see the notes after them.", "values": {"magnetic_order": "ferrimagnetic", "kind_of_order_is_decided_in_this_method": true, "net_moment_μB_per_formula_unit": 3.7, "magnetisation_T": 0.86, "site_moments_μB": {"Y": -0.56, "Fe": 2.58}, "spin_polarisation_at_fermi_level_percent": -75, "list_of_orders": [{"order": "parallel spins on Fe with Y opposed", "energy_meV_per_magnetic_atom": 0}, {"order": "spins opposed in 1/4 of the Fe–Fe pairs at 2.60 Å and half at 4.51 Å", "energy_meV_per_magnetic_atom": 120}, {"order": "spins opposed in 1/3 of the Fe–Fe pairs at 2.60 Å and 2/3 at 4.51 Å", "energy_meV_per_magnetic_atom": 159}, {"order": "spins opposed in 2/3 of the Fe–Fe pairs at 2.60 Å and 1/3 at 4.51 Å", "energy_meV_per_magnetic_atom": 298}]}, "measured": ["The measured magnetic order is ferromagnetic (quoted by Wasilewski et al., arXiv:1908.02649, 2019).", "The measured net moment is 2.9 μB per formula unit, at 4.2 K (quoted by Zhang and Zhang, arXiv:1503.06017, 2015).", "A real order can be non-collinear, or repeat over a longer distance than any of the few arrangements that are calculated.", "A measured moment includes the orbital part, which a calculation without spin–orbit coupling leaves out.", "Measured: ordered moment 1.77 μB (cubic, for Fe, from net magnetization and neutron Y moment).", "Measured: ordered moment 1.77 μB (MgCu2 type, for Fe).", "Measured: saturation moment per atom 0.967 μB (0 K).", "Measured: saturation moment per atom 0.97 μB.", "Measured: saturation moment per atom 0.967 μB (cubic, magnetization).", "Measured: saturation moment per atom 1 μB (10 K, saturation magnetisation)."], "structure": {"origin_choice": 2, "cell": {"a": 7.36}, "sites": [["Y", "8a", 0.125, 0.125, 0.125], ["Fe", "16d", 0.5, 0.5, 0.5]], "relaxed_in": "r²SCAN", "starting_structure": "a calculated one from the Materials Project"}, "ground_state": {"method": "r²SCAN", "program": "dft", "energy_above_hull_meV_per_atom": 56}, "notes_on_the_results": {"notes": ["By their coarse meshes of k-points, the list's energies can be several meV off.", "The polarisation is averaged over about 0.1 eV, and is negative since it favours the minority spin.", "This is the lowest state found from seven collinear starts. The list's distances and energies, per Fe, are from rougher runs with fewer k-points, on the structure relaxed from parallel spins. With the two compared states relaxed and with the full k-points, the best other state whose large spins aren't parallel lies 81 meV per Fe higher. The list leaves out further states, from +326 up.", "The best other state, which lay at +120 meV per Fe in the rougher runs, has relaxed into a structure that differs from the ground state's by a strain of up to 1.0% and shifts of up to 0.11 Å. A start with parallel spins that is relaxed from there reaches no clearly lower form."]}}